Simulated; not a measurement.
{"formula": "Sr3Ag7Ga2", "space_group": "R-3m", "property": "plasma frequency and Fermi velocity", "method": {"name": "r²SCAN", "program": "The DFT code and BoltzTraP2 26.3.1", "known_error": "In our tests on 28 metals, its plasma frequencies missed the measured ones by 13% in the median and were mostly too high, most of all in the magnets Fe and FeSn, at 1.7 and 2.6 times the measured."}, "notes": ["BoltzTraP2 interpolated the bands from 1513 irreducible k-points. The sums over the Fermi surface are at 300 K, without spin–orbit coupling. The plasma frequency is Drude's, unscreened. All electrons are taken to have one mean free path λ, which isn't calculated. Correlations that make electrons heavier are left out."], "structure": {"cell": {"a": 5.851, "c": 27.174}, "sites": [["Sr", "3a", 0, 0, 0], ["Sr", "6c", 0, 0, 0.143], ["Ag", "3b", 0, 0, 0.5], ["Ag", "18h", 0.1658, 0.8342, 0.4125], ["Ga", "6c", 0, 0, 0.3314]], "relaxed_in": "r²SCAN", "starting_structure": "a calculated one from the Alexandria database"}, "values": {"plasma_frequency_eV": 3.52, "rms_fermi_velocity_1e5_m_per_s": 4.38, "resistivity_times_mean_free_path_1e-16_ohm_m2": 20.6, "lowest_plasma_frequency_eV": 3.48, "highest_plasma_frequency_eV": 3.59, "resistivity_times_mean_free_path_along_best_axis_1e-16_ohm_m2": 20.3, "resistivity_times_mean_free_path_along_worst_axis_1e-16_ohm_m2": 21.1}, "ground_state": {"method": "r²SCAN", "program": "dft", "energy_above_hull_meV_per_atom": 93, "magnetic_order": "none"}, "notes_on_the_results": {"notes": ["The plasma frequency is 3.48 eV in the ab plane and 3.59 along c, with a root mean square of 3.52. On their own k-mesh, these sums have 0.55 states per eV and atom at the Fermi level.", "The resistivity times λ is 20.3 × 10⁻¹⁶ Ω m² in the ab plane and 21.1 along c, with a harmonic mean of 20.6."]}, "run_times": {"this_property": ["r²SCAN single point with band energies (12 atoms, 196 k-points, bands at 35 k-points): 30 s on 4 vCPUs (Intel Xeon).", "r²SCAN single point with band energies, 9 runs (12 atoms, 196 k-points): from 14 s (bands at 98 k-points) to 70 s (bands at 320 k-points) on 16 vCPUs, summing to 5.0 min.", "BoltzTraP2, band interpolation and Boltzmann transport, 5 runs (12 atoms, 7 bands): from 3 s (35 irreducible k-points) to 14 s (1,513 irreducible k-points) on 4 vCPUs (AMD EPYC), summing to 35 s.", "Together these used 84 vCPU-minutes."]}}